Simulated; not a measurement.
{"formula": "BiSbSe3", "space_group": "Pnma", "property": "relaxed structure and formation energy", "method": {"name": "r²SCAN+rVV10", "program": "dft", "known_error": "On compounds with a large volume per atom in our tests, it missed measured formation enthalpies by 0.06 eV per atom and volumes by 1.7% on average. Its competing phases and elements may have used any of our builds. Put on one zero, their energies agreed within 0.13 meV per atom in nine of ten, but about one magnetic run in fifty ended in another state."}, "notes": ["A learned potential took the relaxation's first steps, and DFT finished it. No distortion of lower symmetry was looked for, except any that an order of spins or orbitals brings, so the crystal may be unstable against one.", "The values with spin–orbit coupling rest on a further run, with no atom moved. All the others leave it out. In our tests on four compounds of Pb, formation energies lay 0.12 eV per atom below measured enthalpies on average without the coupling, and 0.03 below with it.", "The hull is built from a list of measured and predicted phases of these elements, in the same method. Most of those were relaxed by a learned potential and then loosely by DFT, which in a few left the potential's cell as it was.", "Without spin–orbit coupling, which lowers free atoms of Tl, Pb, Bi and Po, the cohesive energy is too high.", "A label such as Se1 counts that element's sites, in the structure's order.", "The formation energy is relative to rhombohedral Bi, rhombohedral Sb and trigonal Se.", "Its band edges weren't searched for again with spin–orbit coupling, so its gap with that may be too wide. Its two gaps alone don't show whether spin–orbit coupling has inverted the bands.", "Without spin–orbit coupling, the gap in r²SCAN+rVV10 of a compound of Pb, Bi or Po can be far wider than the real one, as it is in PbTe and Bi₂Te₃.", "With spin–orbit coupling a gap in r²SCAN+rVV10 is usually too narrow, unless the bands are inverted, so it needn't be nearer the real one than the gap without."], "structure": {"cell": {"a": 10.868, "b": 4.076, "c": 13.413}, "sites": [["Bi", "4c", 0.163, 0.25, 0.0378], ["Sb", "4c", 0.0363, 0.25, 0.6367], ["Se", "4c", 0.1457, 0.25, 0.4605], ["Se", "4c", 0.3183, 0.25, 0.2102], ["Se", "4c", 0.4741, 0.25, 0.6293]], "relaxed_in": "r²SCAN+rVV10", "before_relaxation": {"source": "a calculated one from the Alexandria database", "space_group": "Pnma", "cell": {"a": 10.987, "b": 4.127, "c": 13.748}, "sites": [["Bi", "4c", 0.1619, 0.25, 0.0397], ["Sb", "4c", 0.0345, 0.25, 0.6337], ["Se", "4c", 0.1459, 0.25, 0.4616], ["Se", "4c", 0.3211, 0.25, 0.2064], ["Se", "4c", 0.4757, 0.25, 0.6289]]}}, "values": {"formation_energy_eV_per_atom": -0.35, "energy_above_hull_meV_per_atom": 13, "cohesive_energy_eV_per_atom": 3.04, "band_gap_eV": 1.13, "gap_is_direct": false, "least_direct_gap_eV": 1.16, "density_g_per_cm3": 6.35, "volume_Å3_per_atom": 29.7, "magnetic_order": "none", "formation_energy_with_spin_orbit_eV_per_atom": -0.292, "band_gap_with_spin_orbit_eV": 0.69, "least_direct_gap_with_spin_orbit_eV": 0.72, "dimensions_of_bonding": 3, "is_polar": false, "nearest_neighbours_Å": {"Sb–Se": 2.65, "Bi–Se": 2.81}, "neighbours": {"Bi": "6 Se at 2.81 to 3.09 Å [BiSe₆ octahedron, uneven bonds, angles 82 to 102°]", "Sb": "6 Se (3 at 2.65 to 2.76 and 3 at 3.13 to 3.21 Å)", "Se1": "3 Sb (1 at 2.65 and 2 at 3.13 Å) and 2 Bi at 3.09 Å", "Se2": "2 Sb at 2.76 Å and 1 Bi at 2.86 Å", "Se3": "3 Bi (2 at 2.81 and 1 at 3.04 Å) and 1 Sb at 3.21 Å"}, "lowest_mixture_of_other_formulas": [{"formula": "Bi2Se3", "space_group": "R-3m", "share_of_atoms": 0.5, "formation_energy_eV_per_atom": -0.439, "structure_is_from": "the Materials Project"}, {"formula": "Sb2Se3", "space_group": "Pnma", "share_of_atoms": 0.5, "formation_energy_eV_per_atom": -0.289, "structure_is_from": "the Materials Project"}], "energy_above_that_mixture_meV_per_atom": 13}, "notes_on_the_results": {"notes": ["Through its 6 Se, Bi shares edges with 4 Bi and 3 Sb, and corners with 5 Sb. Through its 6 Se, Sb shares edges with 3 Bi and 4 Sb, and corners with 5 Bi.", "Another structure of this formula, one from the Materials Project in space group Pnma too but with its atoms arranged differently, lies 8 meV per atom below the crystal. That structure has a formation energy of −0.358 eV per atom and 27.8 Å³ per atom, and is listed with 20 atoms in its primitive cell. On its own mesh of k-points, that structure's gap is 1.1 eV in r²SCAN+rVV10.", "The relaxed crystal is itself among the listed phases, one from Alexandria.", "No moments survive from a start with parallel spins.", "The band gap is indirect, from a point near k = (0.03, 0.06, 0.47) to a point near k = (0.36, 0, 0). The least direct gap lies at a point near k = (0.35, 0, 0.05). Here k is in the reciprocal axes of the conventional cell."]}, "run_times": {"relaxation_and_ground_state": ["The learned potential PET-MAD, first guess at the structure, which DFT may not use (20 atoms): 14 s on 4 vCPUs (AMD EPYC).", "r²SCAN+rVV10 single point, 2 runs (20 atoms): 17 s (12 k-points) and 38 s (20 k-points, spin-polarised) on 4 vCPUs (AMD EPYC).", "r²SCAN+rVV10 relaxation, 2 runs (20 atoms): 17 s (72 k-points, 2 steps) and 29 s (20 k-points, 10 steps) on 16 vCPUs (AMD EPYC).", "r²SCAN+rVV10 single point with band energies, 4 runs (20 atoms, 20 k-points): from 12 s (bands at 15 k-points) to 19 s (bands at 37 k-points) on 16 vCPUs (AMD EPYC), summing to 57 s.", "r²SCAN+rVV10+SOC single point with band energies (20 atoms, 12 k-points, bands at 14 k-points): 33 s on 16 vCPUs (AMD EPYC).", "Together these used 41 vCPU-minutes."]}}